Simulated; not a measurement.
{"formula": "NaTl2GaBr4", "space_group": "P2/m", "property": "orbital make-up of the electronic states", "method": {"name": "r²SCAN+rVV10, with Löwdin's projections of the states", "program": "our DFT code", "known_error": "In our tests on 61 crystals, our DFT code and VASP agreed within 0.05 eV on a centre and 1 point on a share nine times in ten, but another choice of orbitals often changes a share by 10 to 60% of itself, and typically moves a centre by 0.1 eV, or by 0.3 for an early metal's d and 0.7 for a metal's p."}, "notes": ["Our DFT code projects the states on free atoms' orbitals, made orthogonal by Löwdin's method, and our own script averages over energy, so counts and shares are approximate.", "A shell's centre is the mean energy of the middle 80% of its filled states, over all its element's atoms, and its marks are the means around their 10% and 90% points. Its count includes its share of the bonds, so a formally empty shell has one too.", "Energies are from the valence-band top, and states are counted down to −17 eV. A shell may have gaps between its marks, so its centre is a mean and needn't be a level. Weight in a distant band can pull a mark far out, and the centre too.", "The shares of the highest filled and the lowest empty state are means over any states that are degenerate with them. Those within 0.3 eV can differ, since a flatter band nearby can outweigh that state.", "The rest of the states lies in shells that aren't named, such as most elements' outer s, or in no orbital, as between the atoms. Most metals' empty p shells aren't projected on, so their neighbours' counts and shares take in part of that weight.", "These states are calculated without spin–orbit coupling, which would split Br 4p and Tl 6p.", "The remaining notes are on the crystal's structure and ground state.", "Without spin–orbit coupling, the gap in r²SCAN+rVV10 of a halide of Tl or Pb is typically about 10% too narrow.", "With spin–orbit coupling a gap in r²SCAN+rVV10 is usually too narrow, so it needn't be nearer the real one than the gap without."], "structure": {"cell": {"a": 7.693, "b": 4.405, "c": 7.895, "beta": 108.61}, "sites": [["Na", "1a", 0, 0, 0], ["Tl", "1f", 0, 0.5, 0.5], ["Tl", "1g", 0.5, 0, 0.5], ["Ga", "1e", 0.5, 0.5, 0], ["Br", "2m", 0.2499, 0, 0.7754], ["Br", "2n", 0.2325, 0.5, 0.2204]], "relaxed_in": "r²SCAN+rVV10", "starting_structure": "a calculated one from the Alexandria database"}, "values": {"filled_shells": {"Tl 6s": {"electrons_per_atom": 1.9, "centre_eV": -4.64, "lower_mark_eV": -5.9, "upper_mark_eV": -1.5}, "Tl 6p": {"electrons_per_atom": 0.8, "centre_eV": null, "lower_mark_eV": null, "upper_mark_eV": -2.1}, "Ga 4s": {"electrons_per_atom": 1.9, "centre_eV": -3.45, "lower_mark_eV": -5.6, "upper_mark_eV": -0.6}, "Ga 4p": {"electrons_per_atom": 0.9, "centre_eV": null, "lower_mark_eV": null, "upper_mark_eV": -2.1}, "Br 4p": {"electrons_per_atom": 5.4, "centre_eV": -2.8, "lower_mark_eV": -4.5, "upper_mark_eV": -1.6}}, "shares_within_0.3_eV_of_the_valence_band_top_percent": {"Br 4p": 53, "Ga 4s": 29, "Tl 6s": 14, "Tl 6p": 2, "Ga 4p": 1, "the rest": 1}, "shares_within_0.3_eV_of_the_conduction_band_bottom_percent": {"Tl 6p": 56, "Ga 4p": 24, "Br 4p": 6, "the rest": 13}, "shares_of_the_highest_filled_state_percent": {"Br 4p": 55, "Ga 4s": 29, "Tl 6s": 16, "the rest": 1}, "shares_of_the_lowest_empty_state_percent": {"Tl 6p": 55, "Ga 4p": 28, "Br 4p": 2, "the rest": 14}}, "ground_state": {"method": "r²SCAN+rVV10", "program": "our DFT code", "energy_above_hull_meV_per_atom": 85, "magnetic_order": "none"}, "notes_on_the_results": {"notes": ["Part of Tl 6p lies far down, among the s bands, which pull its lower mark down to −15.1 eV, and can pull its centre too, which comes out at −5.00 eV, so neither is given as a value.", "Part of Ga 4p lies far down, among the s bands, which pull its lower mark down to −15.1 eV, and can pull its centre too, which comes out at −4.81 eV, so neither is given as a value."]}, "run_times": {"this_property": ["Our DFT code, r²SCAN+rVV10 single point with density of states (8 atoms, 96 k-points, 832-point k-mesh for the density of states): 19 s on 16 vCPUs (Intel Xeon)."]}}